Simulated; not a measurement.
{"formula": "La4PdSn", "space_group": "P2_1/m", "property": "magnetic moments under pressure", "method": {"name": "r²SCAN, from cells of slightly less and more volume with the shape and atoms relaxed, at 0 K", "program": "dft", "known_error": "In our tests of r²SCAN on three strongly magnetic metals, the net moment's fall with pressure was within 12% of the measured one in two of them, but three times too small in YFe₂, and in 29 crystals whose d ln m/d ln V was 1 or more, another meta-GGA found no magnetic order in half, and typically differed by a factor of two in the rest."}, "notes": ["The values leave out spin–orbit coupling."], "caution": "Some of these results are doubtful; see the notes after them.", "structure": {"cell": {"a": 5.631, "b": 7.352, "c": 9.025, "beta": 99.44}, "sites": [["La", "2e", 0.159, 0.25, 0.042], ["La", "2e", 0.7841, 0.25, 0.631], ["La", "4f", 0.3236, 0.5261, 0.7314], ["Pd", "2e", 0.6544, 0.25, 0.9444], ["Sn", "2e", 0.2225, 0.25, 0.4134]], "relaxed_in": "r²SCAN", "starting_structure": "a calculated one from the Alexandria database"}, "values": {"log_moment_slope_with_log_volume": 9.4, "hydrostatic_bulk_modulus_GPa": 40.0}, "ground_state": {"method": "r²SCAN", "program": "dft", "energy_above_hull_meV_per_atom": 72, "magnetic_order": "antiferromagnetic", "kind_of_order_is_decided_in_this_method": false}, "notes_on_the_results": {"notes": ["With 2% less and more volume (steps of 0.02 in ln V), and the shape and atoms relaxed, in the same magnetic order, the pressure changes by +0.84 and −0.76 GPa, which is a bulk modulus of 40.0 GPa. Each 1% of volume changes a by 0.50%, b by 0.44% and c by 0.15%, and the angles too.", "The integral of the spin density's size, which is 0.13 μB per atom, changes by −18.52% when squeezed and by +19.09% when stretched, so d ln m/d ln V is 9.40.", "Its elastic constants didn't settle whether the structure is mechanically stable, and these results are for it with its symmetry kept.", "The remaining notes are on the crystal's structure and ground state.", "The magnetic order is undecided, since the lowest states are too close to rank with confidence. Only some starts reach its moments, and DFT often gives such a metal moments that the real one lacks, so this one's may not be real."]}, "run_times": {"this_property": ["r²SCAN relaxation in a fixed cell, 9 runs (12 atoms, 270 k-points, spin-polarised): from 5.9 min (3 steps) to 21 min (5 steps) on 16 vCPUs, summing to 2.2 h."]}}